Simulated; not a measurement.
{"molecule": "HfCp(NH2)2", "what": "The cross section and rate for the ionisation of diamido(cyclopentadienyl)hafnium by electrons, with its polarisability, in the gas", "formula": "C5H9HfN2", "ligands": {"Cp": "cyclopentadienyl", "NH2": "amido"}, "about": "Each species is calculated as one molecule in vacuum, in its lowest form found. Molecules are chosen to fill series, and some have never been made.", "series": ["The ions of MCp(NH2)2, in the gas", "The ions of Hf(NH2)2X, in the gas", "The ions of HfCpX2, in the gas", "The ions of HfCpₙ(NH2)2, in the gas", "The ions of HfCp₃₋ₙ(NH2)ₙ, in the gas", "The ions of HfCp(NH2)ₙ, in the gas"], "method": {"structure": "The lowest form found of the neutral, a doublet, from starts that the learned potential OrbMol-v2 proposed. It was relaxed in ωB97X-D3(BJ), in PySCF.", "cross_section": "The binary-encounter-Bethe (BEB) model of Kim and Rudd (Phys. Rev. A 50, 3954), a formula with no fitted constant, on the binding and kinetic energies of Hartree–Fock orbitals from PySCF 2.15.1. Those are in def2-TZVP. The level with the largest share (100%) of the orbital that ωB97X-D3(BJ)'s ion lacks is moved to ωB97M-V's vertical ionisation energy, as is any that lies above that, and the others keep Hartree–Fock's energies, which are often too deep. The rates depend strongly on those levels, so they're rougher than the peak. It's the total over all the ions that a collision gives, but leaves out excitation followed by autoionisation. Orbitals of like energies are listed together. Atoms beyond Ne have that basis uncontracted, and SBKJC core potentials, after Huo and Kim (Chem. Phys. Lett. 319, 576). Ionisation from those cores is left out.", "on_G₀W₀'s_levels": "The same sum, on ωB97X-D3(BJ)'s orbitals in that basis, with their binding energies from PySCF's G₀W₀ (density-fitted, by analytic continuation), and with no level moved. Each estimates a band of the photoelectron spectrum, without spin–orbit coupling, though beyond about 20 eV a real band often breaks up into satellites. Levels that DFT puts deeper than 40 eV only keep DFT's energies, and are marked so. A level's make-up is Löwdin's, in the free atoms' orbitals. Each spin has levels of its own, which only roughly stand for the ion's multiplets.", "dipole_and_polarisability": "ωB97M-V without its VV10 term, in PySCF, with all electrons in x2c-TZVPPall and diffuse functions. The polarisability is the electronic part alone, from the dipole in small static fields."}, "checks_against_measurements": ["On 1 measured peak cross section of a transition metal's compound, BEB on Hartree–Fock's levels is off by 0.30 Å² (2.0%), but that is too few to judge. BEB on G₀W₀'s levels is off by 9.7%.", "The rates, and the cross sections away from the peak, aren't checked.", "On 23 measured first photoelectron bands of transition metals' compounds (mostly closed shells), G₀W₀ is off by a mean of 0.25 eV (2.6%) and at most 0.7 eV, which passes the limit of 5% that was set beforehand. Their deeper levels aren't checked.", "On 16 measured polarisabilities (of hydrides, halides, three metallocenes and OsO4), ωB97M-V is off by a mean of 0.31 Å³ (3.6%), which passes the limit of 6% that was set beforehand, as do its trends. It had no case like this one, so this counts as unchecked."], "vertical_ionisation_energy_eV": {"ωB97M-V": 5.75, "PBE0-D3(BJ)": 5.81, "r²SCAN-D4": 5.9, "B2GP-PLYP-D3(BJ)": 5.76, "CCSD(T)": 5.8}, "Hartree–Fock_orbitals_[binding_eV,kinetic_eV,electrons]": [[6.4, 25.1, 1, "moved to the ionisation energy"], [9.1, 29.8, 1], [9.3, 29.2, 3], [9.9, 35.9, 1], [10.2, 37.5, 3], [13.6, 41.1, 4], [14.5, 36.6, 4], [15.2, 32.0, 6], [16.5, 34.5, 4], [19.4, 25.9, 2], [20.3, 35.6, 4], [26.3, 41.2, 4], [29.0, 50.0, 4], [32.0, 38.6, 2], [42.6, 44.2, 1], [43.8, 42.6, 5], [80.1, 33.0, 2], [305.8, 435.9, 10], [421.8, 601.9, 4]], "BEB_cross_section_Å²": {"8 eV": 0.649, "10 eV": 1.39, "12 eV": 2.88, "15 eV": 5.05, "20 eV": 9.3, "30 eV": 15.3, "50 eV": 20.1, "70 eV": 21.0, "100 eV": 20.3, "200 eV": 16.0, "500 eV": 9.38, "1000 eV": 5.68}, "its_peak": {"eV": 72, "Å²": 21.0}, "BEB_rate_coefficient_for_Maxwellian_electrons_m³_per_s": {"kT = 2 eV": {"value": 2e-15, "with_the_methods'_highest_and_lowest_ionisation_energies": [1.8e-15, 2e-15]}, "kT = 3 eV": {"value": 9.2e-15, "with_the_methods'_highest_and_lowest_ionisation_energies": [8.8e-15, 9.2e-15]}, "kT = 5 eV": {"value": 4.1e-14, "with_the_methods'_highest_and_lowest_ionisation_energies": [4e-14, 4.1e-14]}, "kT = 10 eV": {"value": 1.7e-13, "with_the_methods'_highest_and_lowest_ionisation_energies": [1.7e-13, 1.7e-13]}}, "on_G₀W₀'s_levels": {"G₀W₀_levels_[binding_eV,kinetic_eV,electrons,make-up]": [[5.7, 25.5, 1, "67% Hf 5d, 25% Hf 6s"], [9.0, 33.2, 3, "69% C 2p"], [9.2, 31.3, 1, "76% C 2p"], [9.2, 36.6, 4, "71% N 2p"], [12.3, 42.7, 4, "62% N 2p"], [13.1, 37.1, 4, "78% C 2p"], [13.7, 27.5, 2, "73% C 2p"], [13.8, 34.9, 4, "69% C 2p, 27% H 1s"], [15.5, 35.3, 4, "64% N 2p, 32% H 1s"], [17.5, 26.2, 2, "56% C 2p, 30% H 1s"], [18.0, 36.4, 4, "48% C 2p, 25% C 2s"], [22.5, 42.0, 4, "54% C 2s, 29% C 2p"], [25.1, 50.7, 4, "60% N 2s, 30% H 1s"], [26.9, 39.1, 2, "62% C 2s, 23% C 2p"], [39.0, 43.0, 3, "97% Hf 5p"], [39.4, 42.9, 2, "98% Hf 5p"], [40.0, 42.5, 1, "95% Hf 5p", "DFT's"], [72.0, 33.5, 2, "97% Hf 5s", "DFT's"], [279.8, 435.4, 10, "99% C 1s", "DFT's"], [390.7, 601.4, 4, "100% N 1s", "DFT's"]], "BEB_cross_section_Å²": {"8 eV": 0.691, "10 eV": 1.73, "12 eV": 3.38, "15 eV": 6.28, "20 eV": 11.3, "30 eV": 18.0, "50 eV": 23.1, "70 eV": 23.9, "100 eV": 23.0, "200 eV": 18.0, "500 eV": 10.4, "1000 eV": 6.3}, "its_peak": {"eV": 68, "Å²": 23.9}, "BEB_rate_coefficient_for_Maxwellian_electrons_m³_per_s": {"kT = 2 eV": 2.3e-15, "kT = 3 eV": 1.1e-14, "kT = 5 eV": 4.9e-14, "kT = 10 eV": 2e-13}, "agreement": "Its first level, at 5.66 eV, is 1% below ωB97M-V's vertical ionisation energy without its spin–orbit shift. Its peak is 14% above that on Hartree–Fock's levels, and its rate at kT = 3 eV is 19% above theirs."}, "in_ωB97M-V": {"dipole_moment_D": 0.28, "mean_polarisability_Å³": 17.7}, "atoms_in_ωB97X-D3(BJ)_Å": "Hf 0.000 0.000 0.000; C -0.462 -0.944 -2.219; C -0.652 0.461 -2.348; C -1.819 0.805 -1.609; C -2.324 -0.364 -1.006; C -1.477 -1.452 -1.361; H 0.342 -1.525 -2.674; H -0.057 1.140 -2.958; H -2.227 1.810 -1.500; H -3.191 -0.424 -0.348; H -1.626 -2.496 -1.083; N -0.841 1.145 1.475; H -0.351 1.378 2.331; H -1.757 1.567 1.508; N 1.915 -0.542 0.522; H 2.746 0.022 0.391; H 2.202 -1.425 0.927", "run_times": ["ωB97X-D3(BJ) relaxations of a neutral species, with its vibrations, and its single points in four functionals and with spin–orbit coupling, and its ions at that structure, its Hartree–Fock orbitals and its dipole in small fields, in PySCF (17 atoms): 1,718 s on 8 vCPUs (AMD EPYC).", "ωB97X-D3(BJ) single points of a neutral and its cation, with the neutral's Hartree–Fock orbitals and G0W0 levels, in PySCF (17 atoms): 221 s on 8 vCPUs (AMD EPYC)."]}